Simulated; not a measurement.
{"formula": "Ba2Au3Zn4In", "space_group": "P-4m2", "property": "Mössbauer parameters", "of": {"nucleus": "197Au"}, "method": {"name": "r²SCAN", "program": "dft", "known_error": "Those of linear gold(I) were 11 to 38% too small, and those of square-planar gold(III) up to 1.9 mm/s off, most of all where the measured one is near zero."}, "notes": ["Spin–orbit coupling is left out, which can move the gradients at and beside Au and In. In our tests it moved some heavy elements' by next to nothing, and Bi's in Bi₂Se₃ by over half.", "The line was fitted to shifts from −1.47 to +2.45 mm/s, so one outside that range may be further off."], "structure": {"cell": {"a": 4.586, "c": 11.03}, "sites": [["Ba", "2g", 0, 0.5, 0.2563], ["Au", "1a", 0, 0, 0], ["Au", "2g", 0, 0.5, 0.6218], ["Zn", "1c", 0.5, 0.5, 0.5], ["Zn", "1d", 0, 0, 0.5], ["Zn", "2g", 0, 0.5, 0.8648], ["In", "1b", 0.5, 0.5, 0]], "relaxed_in": "r²SCAN", "starting_structure": "a calculated one from the Alexandria database"}, "values": {"sites": {"Au1": {"isomer_shift_mm_per_s": null, "quadrupole_splitting_mm_per_s": 1.25, "Vzz_1e21_V_per_m2": 11.8, "asymmetry": 0, "Vzz_axis": "along c"}, "Au2": {"isomer_shift_mm_per_s": null, "quadrupole_splitting_mm_per_s": -1.57, "Vzz_1e21_V_per_m2": -14.7, "asymmetry": 0.23, "Vzz_axis": "along c (towards a neighbouring Zn)"}}}, "ground_state": {"method": "r²SCAN", "program": "dft", "energy_above_hull_meV_per_atom": 36, "magnetic_order": "none"}, "notes_on_the_results": {"notes": ["The parameters are for atoms at rest. Velocities are for the γ ray of 77.3 keV. The splitting has the sign of eQVzz, for the ground level's tabulated quadrupole moment Q of +547 mb (Stone, IAEA, INDC(NDS)-0833, 2021). A site's number counts its element's sites in the structure's order.", "At Au1 the isomer shift comes out as +3.83 mm/s.", "At Au2 the isomer shift comes out as +5.37 mm/s.", "By Löwdin's projections in the DFT code, Au1's d orbitals hold 9.73 electrons, and dxy + dx²−y² − (dxz + dyz)/2 − dz² is −0.01, with z along the axis of Vzz; Au2's d orbitals hold 9.75 electrons, and dxy + dx²−y² − (dxz + dyz)/2 − dz² is −0.01, with z along the axis of Vzz. These counts move charge from anions to cations, so they compare only between sites with like neighbours, and to about 0.03 electron. A positive imbalance makes Vzz more positive, but uneven p orbitals, which aren't counted, often outweigh it.", "The isomer shift is against a source in Pt, from the density at the nucleus by a straight line that is fitted to the measured shifts of 12 sites. It misses those by nearly a fifth of their range, so the shift isn't given as a value."]}, "run_times": {"this_property": ["r²SCAN single point with electric field gradients (10 atoms, 1,620 k-points): 74 s on 4 vCPUs (Intel Xeon).", "r²SCAN single point with electric field gradients on a coarser k-mesh as a check (10 atoms, 784 k-points): 86 s on 4 vCPUs (Intel Xeon).", "r²SCAN single point (10 atoms, 384 k-points): 54 s on 4 vCPUs (AMD EPYC).", "Together these used 14 vCPU-minutes."]}}